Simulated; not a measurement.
{"formula": "La3EuZr4O14", "space_group": "R-3m", "property": "magnetic ordering temperature, exchange couplings and magnons", "method": {"name": "r²SCAN+U (U = 5.4 eV on Eu) linear response, with a classical Monte Carlo", "program": "The DFT code and UppASD 6.0.2", "known_error": "Our tests had too few crystals with such spins to give its error."}, "notes": ["These values belong to the calculated collinear order, which may well not be the real one, and another order would have others.", "The spins are turned slightly, with all the electrons free to relax, and the energy is mapped on E = −Σ J e·e over pairs of unit vectors, so a positive J favours parallel spins.", "The response is on a k-mesh of 64 points, with 232 empty bands and a smearing of 0.05 eV.", "The remaining notes are on the crystal's structure and ground state.", "r²SCAN puts Eu's filled 4f levels too high, which narrows the gap of a compound of divalent Eu or closes it, and its volume can be 5% too small. It also binds trivalent Eu too weakly, by about 0.6 eV for each Eu atom beyond its usual error, in our test against measurement.", "Beside the open 4f shell of trivalent Ce, Eu or Yb, the gap in r²SCAN usually opens at the 4f levels, and was 4 to 8 times too narrow in our tests on five oxides.", "r²SCAN can choose the wrong magnetic order, or give one to a crystal that really has none."], "caution": "Some of these results are doubtful; see the notes after them.", "structure": {"cell": {"a": 7.615, "c": 18.628}, "sites": [["La", "9d", 0.5, 0, 0.5], ["Eu", "3a", 0, 0, 0], ["Zr", "3b", 0, 0, 0.5], ["Zr", "9e", 0.5, 0, 0], ["O", "6c", 0, 0, 0.1211], ["O", "18h", 0.1384, 0.8616, 0.4442], ["O", "18h", 0.139, 0.861, 0.6938]], "relaxed_in": "r²SCAN", "starting_structure": "a guess, made by putting other elements into another crystal's structure, and relaxing or resizing it with learned potentials"}, "values": {"curie_temperature_K": null}, "ground_state": {"method": "r²SCAN", "program": "dft", "energy_above_hull_meV_per_atom": 1, "magnetic_order": "ferromagnetic", "kind_of_order_is_decided_in_this_method": false}, "notes_on_the_results": {"notes": ["In this calculation it is an insulator. Its spins are Eu 6.00 μB, with what they induce around them.", "No coupling reaches 0.01 meV, so its spins are as good as free, and there are no values.", "In our tests this response put near neighbours' couplings up to about 4 meV too far in favour of the order that it started from. With couplings as weak as these, that can decide whether the order is stable, and raise its temperature and its magnons' energies and speeds.", "The remaining notes are on the crystal's structure and ground state.", "Its Eu has a moment of about 6 μB, which marks it as trivalent, or nearly so. The real trivalent ion has no moment in its ground state, since its orbital moment, which is left out here, cancels its spin. r²SCAN also puts its one empty majority-spin 4f level at or just above the Fermi level, which closes any real gap or makes it far too narrow.", "The magnetic order is undecided, since the lowest states are too close to rank with confidence. The spins lie 7.6 Å or more apart and hardly couple, so they would be paramagnetic at all but the lowest temperatures.", "The gap depends on the order: in r²SCAN and on the same k-points, another state, with opposed spins and no net moment, has a gap that is 0.07 eV wider."]}, "run_times": {"this_property": ["r²SCAN+U single point (22 atoms, 4×4×4 k-mesh, spin-polarised, light settings): 26 s on 4 vCPUs (Intel Xeon).", "r²SCAN+U single point with exchange couplings (22 atoms, 4×4×4 k-mesh, spin-polarised): 4.4 min on 16 vCPUs (Intel Xeon).", "Together these used 72 vCPU-minutes."]}}